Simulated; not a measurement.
{"formula": "Ti4CoC2", "space_group": "Cmcm", "property": "plasma frequency and Fermi velocity", "method": {"name": "r²SCAN", "program": "The DFT code and BoltzTraP2 26.3.1", "known_error": "In our tests on 28 metals, its plasma frequencies missed the measured ones by 13% in the median and were mostly too high, most of all in the magnets Fe and FeSn, at 1.7 and 2.6 times the measured."}, "notes": ["BoltzTraP2 interpolated the bands from 762 irreducible k-points. The sums over the Fermi surface are at 300 K, without spin–orbit coupling. The plasma frequency is Drude's, unscreened. All electrons are taken to have one mean free path λ, which isn't calculated. Correlations that make electrons heavier are left out.", "These are the figures of the magnetic order that is given, and can change much with that order.", "The remaining notes are on the crystal's structure and ground state.", "r²SCAN puts the magnetic metals Cr, Fe and Co too low in energy beside many of their compounds, so one that has been made can seem unstable, most of all where that element is among its competing phases.", "r²SCAN can give a metal moments that are too large, or that the real one lacks, and can choose the wrong order."], "values": {"plasma_frequency_eV": 2.49, "rms_fermi_velocity_1e5_m_per_s": 2.77, "resistivity_times_mean_free_path_1e-16_ohm_m2": 23.8, "lowest_plasma_frequency_eV": 1.67, "highest_plasma_frequency_eV": 3.55, "resistivity_times_mean_free_path_along_best_axis_1e-16_ohm_m2": 12.7, "resistivity_times_mean_free_path_along_worst_axis_1e-16_ohm_m2": 47.9}, "structure": {"cell": {"a": 3.055, "b": 10.223, "c": 11.004}, "sites": [["Ti", "4a", 0, 0, 0], ["Ti", "4c", 0, 0.4372, 0.25], ["Ti", "8f", 0, 0.269, 0.6088], ["Co", "4c", 0, 0.114, 0.25], ["C", "8f", 0, 0.3656, 0.0613]], "relaxed_in": "r²SCAN", "starting_structure": "a calculated one from the Alexandria database"}, "ground_state": {"method": "r²SCAN", "program": "dft", "energy_above_hull_meV_per_atom": 94, "magnetic_order": "antiferromagnetic"}, "notes_on_the_results": {"notes": ["The plasma frequency is 3.55 eV along a, 1.77 along c and 1.67 along b, with a root mean square of 2.49. On their own k-mesh, these sums have 0.38 states per eV and atom at the Fermi level.", "The resistivity times λ is 12.7 × 10⁻¹⁶ Ω m² along a, 37.8 along c and 47.9 along b, with a harmonic mean of 23.8."]}, "run_times": {"this_property": ["r²SCAN single point with band energies, 9 runs (28 atoms, 288 k-points, spin-polarised): from 2.1 min (bands at 48 k-points) to 4.7 min (bands at 291 k-points) on 16 vCPUs (Intel Xeon), summing to 31 min.", "BoltzTraP2, band interpolation and Boltzmann transport, 4 runs (28 atoms): from 4 s (24 bands, 48 irreducible k-points) to 9 s (28 bands, 762 irreducible k-points) on 4 vCPUs (Intel Xeon), summing to 23 s.", "Together these used 8.3 vCPU-hours."]}}